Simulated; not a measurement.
{"formula": "BaInGeF", "space_group": "P4/nmm", "property": "Seebeck coefficient against doping and temperature", "of": {"carriers": "electrons"}, "method": {"name": "Boltzmann equation at a constant relaxation time, on HSE06's bands with spin–orbit coupling, as our own script fitted them to its levels and r²SCAN's", "program": "The DFT code and BoltzTraP2 26.3.1", "known_error": "In our tests on five undoped semimetals at 300 K, it had the wrong sign in two, and missed the measured coefficients by 8 to 79 μV/K, while it gave another, Fe₂VAl, a false gap of about 1 eV. In later tests with the DFT code on ScAs and WSi₂, whose bands overlap by over 1 eV, it had the right signs, and missed their small coefficients by up to 7 μV/K. Our only test on a doped crystal whose bands overlap by over 0.1 eV in r²SCAN was Cu₃SbSe₄, which is really a semiconductor, and there it missed measured coefficients by up to 370 μV/K. Our checks add no k-points between the lines that a note describes, so a value can occasionally be off by several times what they show, above all where many bands cross near an edge, as in a supercell. The valence and conduction bands come so close near the Fermi level that the interpolation may not follow them, which our checks wouldn't show. That can put the mean conductivities about 10% off, the first set's mean coefficients about 10% or 10 μV/K, whichever is more, and the other values perhaps further."}, "notes": ["Each mass is that of one parabolic band with as many electrons and the same conductivity or Seebeck coefficient. Those are of the electrons alone, and count the undoped crystal's own among them. The Seebeck mass is null where no such band was found.", "While one sign of carrier conducts, the coefficient depends on how the relaxation time changes with energy, and not on its length. The second set of values has scattering in proportion to the density of states, which in doped crystals missed measurements by more, nearly always falling short, and sometimes had the wrong sign. Among undoped semimetals it had the measured sign in CoSi, NbP, NbAs, TaAs and ScAs, but on r²SCAN's bands not in Fe₂VAl.", "The highest power factor is sought among the dopings of 10¹⁷ to 10²¹ per cm³ that give the coefficient the carriers' own sign, and leave the Fermi level within 0.5 eV of the overlap.", "Doping only moves the Fermi level in the static crystal's bands, which is crude at 10²¹ per cm³. Phonon drag and polarons are left out, and whether the crystal can be so doped or so heated isn't calculated."], "caution": "Some of these results are doubtful; see the notes after them.", "values": {"net_doping_per_cm3": [1e+18, 1e+19, 1e+20, 1e+21], "seebeck_coefficient_microvolt_per_K": {"300 K": [-3, -3, null, 4], "600 K": [5, 5, 2, 2], "900 K": [14, 13, 11, -2]}, "seebeck_coefficient_with_scattering_by_density_of_states_microvolt_per_K": {"300 K": [-7, -8, -13, -22], "600 K": [-12, -12, -17, -43], "900 K": [-16, -17, -22, -51]}, "seebeck_coefficient_by_axis_microvolt_per_K": {"a": {"300 K": [-3, -3, null, 4], "600 K": [5, 5, 2, 2], "900 K": [13, 13, 11, -2]}, "c": {"300 K": [null, null, null, null], "600 K": [null, null, null, null], "900 K": [null, null, null, null]}}, "conductivity_over_relaxation_time_1e18_per_ohm_m_s": {"300 K": [100, 100, 110, 110], "600 K": [110, 110, 110, 110], "900 K": [120, 120, 120, 110]}, "conductivity_over_relaxation_time_by_axis_1e18_per_ohm_m_s": {"a": {"300 K": [160, 160, 160, 160], "600 K": [170, 170, 170, 170], "900 K": [170, 170, 170, 170]}, "c": {"300 K": [null, null, null, null], "600 K": [null, null, null, null], "900 K": [null, null, null, null]}}, "undoped_seebeck_coefficient_microvolt_per_K": {"300 K": -3, "600 K": 5, "900 K": 14}, "undoped_seebeck_coefficient_with_scattering_by_density_of_states_microvolt_per_K": {"300 K": -7, "600 K": -12, "900 K": -16}, "undoped_seebeck_coefficient_by_axis_microvolt_per_K": {"a": {"300 K": -3, "600 K": 5, "900 K": 13}, "c": {"300 K": null, "600 K": null, "900 K": null}}, "undoped_conductivity_over_relaxation_time_1e18_per_ohm_m_s": {"300 K": 100, "600 K": 110, "900 K": 120}, "undoped_conductivity_over_relaxation_time_by_axis_1e18_per_ohm_m_s": {"a": {"300 K": 160, "600 K": 170, "900 K": 170}, "c": {"300 K": null, "600 K": null, "900 K": null}}, "undoped_carriers_of_each_sign_per_cm3": {"300 K": 1.6e+20, "600 K": 2.3e+20, "900 K": 3e+20}, "fermi_level_above_the_conduction_band_bottom_eV": {"300 K": [0.16, 0.16, 0.18, 0.38], "600 K": [0.16, 0.17, 0.18, 0.39], "900 K": [0.17, 0.17, 0.19, 0.41]}, "conductivity_mass_in_electron_masses": {"300 K": [0.064, 0.065, 0.072, 0.26], "600 K": [0.091, 0.091, 0.099, 0.26], "900 K": [0.12, 0.12, 0.13, 0.26]}, "seebeck_mass_in_electron_masses": {"300 K": [null, null, null, null], "600 K": [0.51, 0.51, 0.49, null], "900 K": [0.46, 0.46, 0.44, 0.17]}, "highest_power_factor_over_relaxation_time_1e10_W_per_m_K2_s": {"300 K": null, "600 K": null, "900 K": null}, "doping_at_that_power_factor_per_cm3": {"300 K": null, "600 K": null, "900 K": null}, "seebeck_coefficient_at_that_power_factor_microvolt_per_K": {"300 K": null, "600 K": null, "900 K": null}, "overlap_of_these_bands_eV": 0.26}, "structure": {"origin_choice": 2, "cell": {"a": 4.452, "c": 9.552}, "sites": [["Ba", "2c", 0.25, 0.25, 0.3503], ["In", "2a", 0.75, 0.25, 0], ["Ge", "2c", 0.25, 0.25, 0.8178], ["F", "2b", 0.75, 0.25, 0.5]], "relaxed_in": "r²SCAN+rVV10", "starting_structure": "a calculated one, made by putting other elements into a structure from the Materials Project or the Crystallography Open Database and relaxing it with the learned potential PET-OMat"}, "ground_state": {"method": "r²SCAN+rVV10", "program": "dft", "energy_above_hull_meV_per_atom": 0, "magnetic_order": "none"}, "notes_on_the_results": {"notes": ["The bands are r²SCAN's, corrected by a fit to HSE06's own levels at 54 k-points. Near the edges the fit misses a point that is left out of it by about 8 meV, on average.", "The bands have an overlap of 0.26 eV, against an overlap of 0.32 eV in r²SCAN with spin–orbit coupling. A narrow gap or an overlap can change much with the method, and these results with it. HSE06 was made self-consistent on a thin k-mesh, which can widen a narrow gap by about 0.05 eV.", "Within 0.3 eV of their bottom, the conduction bands have minima at a point near k = (0.08, 0.08, 0) (4 valleys). Here k is in the reciprocal axes of the conventional cell. Valleys with a barrier of under 15 meV between them count as one. Where two bands cross, the interpolation can make the crossing look like a valley.", "The sums count the calculated bands' states within 1.2 eV of the band edges, with BoltzTraP2's limit on the Fermi function's argument (fd._FD_XMAX) set to 60. For the second set, our script finds the mean squared velocity at each energy in bins of 0.005 meV, on up to eight randomly shifted k-meshes.", "BoltzTraP2 interpolated the bands from 860 k-points that symmetry leaves distinct, and misses further points near the edges by about 7 meV. The crystal's lattice planes lie up to 9.6 Å apart, so each k-point near a band edge was put on a line of 16 across the zone, at right angles to those planes. As a check, the sums were repeated with lines of half as many, and with a Fourier series that is smoother from one line to the next, and on a coarser mesh of the interpolated bands, each time with other random shifts. That changes the given tables of Seebeck coefficients and conductivities by 5% or less, with a coefficient's size taken as at least 86 μV/K and at most 500. Any that it changes by over 5%, or doesn't give, is null, as is an axis's coefficient wherever its conductivity is. So is any mass or power factor that rests on one, or itself changes by over 10%, or whose best doping isn't settled. The values along an axis are null wherever it conducts under 2% as well as the best, since the fit's errors of a few meV can exceed the bands' own dispersion along it.", "If the real crystal has a gap, even HSE06 may leave it too narrow or closed, since the structure was relaxed without one, which can move the bonds that set it.", "The undoped crystal's own electrons and holes change the coefficient by 10 μV/K or more up to 10²⁰ per cm³ at 300 K, up to 10²⁰ at 600 K and up to 10²¹ at 900 K, and the second set's often at heavier doping and lower temperature too. Those values, of which some even have their sign reversed, hang on the overlap, and on giving electrons and holes the same relaxation time.", "The undoped values hang on the overlap, and the coefficient above all on the assumption that electrons and holes have the same relaxation time. At 600 and 900 K the two sets disagree even in its sign, so the bands alone don't settle it.", "The values without an axis are for grains of all orientations side by side. It can conduct under 5% as well along c as it does at best, so the coefficient there is of little use, and a few carriers of the other sign can set it.", "The remaining notes are on the crystal's structure and ground state.", "The ground state's bands, in r²SCAN+rVV10, touch or overlap only slightly, and that functional can close a real gap."]}, "run_times": {"this_property": ["r²SCAN single point, 2 runs (8 atoms): 8 s (75 k-points) and 12 s (486 k-points) on 4 vCPUs (AMD EPYC).", "r²SCAN single point with band energies, 3 runs (8 atoms, 256 k-points): from 10 s (bands at 15 k-points) to 32 s (bands at 126 k-points) on 4 vCPUs (AMD EPYC), summing to 55 s.", "r²SCAN single point with band energies (8 atoms, 256 k-points, bands at 379 k-points): 11 s on 16 vCPUs (AMD EPYC).", "r²SCAN+SOC single point with band energies, 9 runs (8 atoms, 294 k-points): from 12 s (bands at 6 k-points) to 51 s (bands at 117 k-points) on 16 vCPUs (Intel Xeon), summing to 4.6 min.", "Gaussian-process model of a hybrid's correction to the bands, 3 runs: 2 s each on 4 vCPUs (AMD EPYC), summing to 6 s.", "HSE06+SOC single point with band energies, 2 runs (8 atoms, 18 k-points, light settings): 2.0 min (bands at 28 k-points) and 2.3 min (bands at 20 k-points) on 16 vCPUs (Intel Xeon).", "r²SCAN+SOC single point with band energies, 2 runs (8 atoms, 294 k-points, bands at 150 k-points): 65 to 67 s each on 16 vCPUs (Intel Xeon).", "BoltzTraP2, band interpolation and Boltzmann transport, 4 runs (8 atoms, 5 bands): from 18 s to 34 s (both of those: 860 irreducible k-points) on 4 vCPUs (AMD EPYC), summing to 94 s.", "BoltzTraP2, band interpolation and search for valleys (8 atoms, 5 bands, 566 irreducible k-points): 12 s on 4 vCPUs (AMD EPYC).", "Together these used 3.2 vCPU-hours."]}}